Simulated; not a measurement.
{"formula": "Ti3O5(OH)2", "space_group": "C2/m", "property": "relaxed structure and ground state", "method": {"name": "r²SCAN+rVV10", "program": "dft", "in_general": "The crystal is relaxed with density functional theory in a plane-wave PAW code, using r²SCAN+rVV10, with spin. That is r²SCAN, a meta-GGA functional, with the nonlocal rVV10 term for dispersion forces. DFT starts from a learned potential's guess (PET-MAD or PET-OMat) where that lies near the starting structure, and from the starting structure too where the guess goes far. A few collinear magnetic orders are tried wherever a moment survives, and the relaxation keeps the starting symmetry unless such an order lowers it. All this is at 0 K, for perfectly ordered crystals, without zero-point energy, spin–orbit coupling or a Hubbard U."}, "structure": {"cell": {"a": 15.793, "b": 3.724, "c": 9.412, "beta": 98.29}, "sites": [["Ti", "4i", 0.1229, 0, 0.349], ["Ti", "4i", 0.1736, 0, 0.0172], ["Ti", "4i", 0.2286, 0, 0.7162], ["O", "4i", 0.0131, 0, 0.3581], ["O", "4i", 0.0779, 0, 0.1165], ["O", "4i", 0.133, 0, 0.8322], ["O", "4i", 0.1695, 0, 0.545], ["O", "4i", 0.2393, 0, 0.244], ["O", "4i", 0.2936, 0, 0.9545], ["O", "4i", 0.3467, 0, 0.6699], ["H", "4i", 0.0163, 0, 0.104], ["H", "4i", 0.044, 0, 0.6983]], "relaxed_in": "r²SCAN+rVV10", "starting_structure": "a calculated one from the Materials Project", "before_relaxation": {"space_group": "C2/m", "cell": {"a": 16.74, "b": 3.778, "c": 9.507, "beta": 100.28}, "sites": [["Ti", "4i", 0.1271, 0, 0.3397], ["Ti", "4i", 0.1771, 0, 0.007], ["Ti", "4i", 0.2311, 0, 0.7113], ["O", "4i", 0.0217, 0, 0.3448], ["O", "4i", 0.0868, 0, 0.1059], ["O", "4i", 0.1393, 0, 0.8204], ["O", "4i", 0.1746, 0, 0.5368], ["O", "4i", 0.2386, 0, 0.2476], ["O", "4i", 0.2925, 0, 0.9601], ["O", "4i", 0.3452, 0, 0.6755], ["H", "4i", 0.0282, 0, 0.0948], ["H", "4i", 0.037, 0, 0.6942]]}}, "values": {"volume_Å3_per_atom": 11.41, "density_g_per_cm3": 3.12, "formation_energy_eV_per_atom": -2.713, "cohesive_energy_eV_per_atom": 5.99, "band_gap_eV": 3.54, "least_direct_gap_eV": 3.59, "magnetic_order": "none"}, "notes_on_the_results": {"notes": ["Relaxed Ti₃O₅(OH)₂: space group C2/m, 24 atoms in the primitive cell, 11.41 Å³ per atom, 3.12 g/cm³", "Neighbours: Ti1 has 6 O (4 at 1.75 to 1.94 and 2 at 2.20 to 2.21 Å) [TiO₆ octahedron, uneven bonds, angles 74 to 105°]. Ti2 has 6 O at 1.77 to 2.23 Å [TiO₆ octahedron, uneven bonds, angles 78 to 107°]. Ti3 has 6 O (1 at 1.74, 4 at 1.95 to 1.99 and 1 at 2.33 Å) [TiO₆ octahedron, uneven bonds, angles 75 to 105°]. O1 has 1 H at 0.98 Å and 1 Ti at 1.75 Å. O2 has 1 H at 0.96 Å and 2 Ti at 1.89 and 2.20 Å (Ti–O–Ti 109°). O3 has 1 H at 1.75 Å on another atom and 2 Ti at 1.77 and 1.99 Å (Ti–O–Ti 110°). O4 has 2 Ti at 1.74 and 1.89 Å (171° apart). O5 has 4 Ti (2 at 1.95, 1 at 2.21 and 1 at 2.23 Å, the nearest two 145° apart). O6 has 4 Ti (2 at 1.94, 1 at 2.07 and 1 at 2.33 Å). O7 has 3 Ti (2 at 1.94 and 1 at 1.98 Å). H1 has 1 O at 0.96 Å, and faces 1 O at 2.37 Å (O–H···O 127°). H2 has 1 O at 0.98 Å, and faces 1 O at 1.75 Å (O–H···O 167°). The shortest Ti–Ti distance is 3.08 Å.", "The strongest bonds, judged by their lengths, form layers, and the shortest contact between those is O–H at 1.75 Å. Between atoms other than H it is O–O at 2.71 Å.", "DFT ends in this structure both from the starting structure and from a learned potential's guess.", "Formation energy: −2.713 eV per atom, from ω-Ti (space group P6/mmm, lower in r²SCAN+rVV10 than its usual form), O₂ molecules and H₂ molecules.", "Magnetism: no moments survive from a start with parallel spins.", "Band gap (r²SCAN+rVV10): 3.54 eV, indirect, from a point near k = (0.22, 0.13, 0.2) to the zone-boundary point k = (1, 0, 0). The least direct gap is 3.59 eV, at a point near k = (0.3, 0, 0.2). Here k is in the reciprocal axes of the conventional cell."]}, "run_times": {"this_calculation": ["r²SCAN+rVV10 single point, 2 runs (24 atoms, 36 k-points, spin-polarised): 8 s each on 16 vCPUs (AMD EPYC).", "r²SCAN+rVV10 relaxation, 4 runs (24 atoms): from 8 s (24 k-points, 3 steps) to 12 s (36 k-points, 9 steps) on 16 vCPUs (AMD EPYC), summing to 40 s.", "r²SCAN+rVV10 single point with band energies, 3 runs (24 atoms, 36 k-points): from 7 s (bands at 15 k-points) to 11 s (bands at 89 k-points) on 16 vCPUs (AMD EPYC), summing to 26 s.", "Together these used 22 vCPU-minutes."]}}